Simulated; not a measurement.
{"series": "Guests making the same hops into vacancies of amorphous Pd₈₀Si₂₀, in which only the guest changes", "guest": "Nb", "host": "amorphous Pd₈₀Si₂₀", "what": "One Nb atom on a site of Pd, hopping into a vacancy of that site's element beside it. A real glass needn't diffuse by vacancies, which can close up, above all when it's warm.", "method": "Plane-wave PAW DFT in our DFT code, in neutral cells at the host's own lattice, with a Gaussian smearing of 0.1 eV and no vibrational terms. r²SCAN relaxed the atoms to about 0.025 eV/Å, and ran climbing-image elastic bands to 0.06, at the one k-point (¼, ¼, ¼) and without the program's default test that a top has only one unstable direction. Its energies are single points with a search for lower electronic states, on a shifted 2×2×2 mesh, with a smooth cutoff centred on 510 eV, and are extrapolated to no smearing. PBEsol and RPBE have the same structures, scaled to the host's volume in that functional, with no relaxation or search of their own, so a very low barrier can come out negative. They start from r²SCAN's state, or for a foreign guest from V to Ni afresh, with a moment on it.", "search": "The learned potential PET-MAD-S 1.6 tried 24 random vacancies, each with up to three of its nearest like atoms. 17 stayed open at both ends of a hop with a barrier, and each took its easiest such hop. r²SCAN ran 12 of them for the host's own atom, and these are among those that it confirmed. So they aren't a fair sample of all its sites, and probably favour that atom over a guest. A guest starts from that atom's band. The potential also relaxed three bowed paths for it, and r²SCAN ran the lowest that went another way, if that was about as low. Other neighbours' hops, and the vacancy's way back round the guest, weren't tried.", "definitions": "The substitution energy is that of exchanging a host atom for the guest, with both elements as reservoirs. It and the binding count from any lower state to which the host relaxed once its atom was put back (host_settled_by_eV). A vacancy's formation energy is against its own element too. The binding is positive where the guest makes the vacancy cheaper to form. The barrier is the path's top over its start. The activation over the host's own atom is the guest's barrier, less that atom's on the same hop and less the binding. An element's reference is its crystal, relaxed in each functional: body-centred cubic Nb; face-centred cubic Pd (μB an atom: 0.4 in r²SCAN, 0.2 in PBEsol, 0.4 in RPBE, though the real metal is no magnet). A rate is (kT/h) exp(−barrier/kT), with that prefactor assumed, for a guest that is already at the start. It ignores the hop back, and so is no rate of diffusion. Neighbours lie within 0.45 Å of the sum of the two covalent radii. Charges and volumes are Bader's, and are null where the program warned of unstable basins at or beside the guest, and for Be, whose charges proved erratic. Moments are Hirshfeld's, and in a host that is otherwise no magnet a small one on the cell alone may be an artefact. atoms_near lists those within 3.6 Å of the guest, by their x, y and z from it in Å. band is at the one k-point, and gives each image's distance of the guest from its start in Å, and its energy in eV. Of the other bands, an unfinished one was usually stopped as too high, so its top is no saddle, and one to no well ends under 0.05 eV below its top. band's_warnings are the program's own codes. estimated_change_at_a_relaxed_volume_eV comes from the pressures and the bulk modulus, and isn't included in any value.", "lab_check": "This missed its check. In 16 cases in Pd–Cu–Si and Fe–Ni–B glasses, changes between guests in the main method's mean activation over the host's own atom were set against those in measured activation energies of diffusion (as tabulated by Faupel et al., Rev. Mod. Phys., 2003). They were off by a mean of 0.92 eV, or 105% of their measured size, and 20 of the 45 over 0.3 eV had the right sign. No barrier, binding, substitution energy or vacancy's energy was checked by itself.", "known_errors": "Sites differ, and one guest's barriers in one host scatter by a median 60% of their mean. A missed path leaves a barrier too high. Twice as many bowed paths from another seed moved 48 barriers by a mean of 0.000 eV (0.0% of their mean size). Going from the one k-point to the mesh moved 1309 barriers of voids and vacancies by a mean of 0.05 eV (5% of their mean size), and a 3×3×3 mesh then moved 16 voids' barriers by a mean of 0.02 eV (1% of their mean size). VASP's r²SCAN, on the same structures, differed from 23 barriers by a mean of 0.005 eV (0.5% of their mean size). The test of a top's order left 13 voids' barriers unchanged, 12 of them in metallic glasses. Three more, in trial cells of nitrides, gave no comparison, as the repeat found a lower start. No larger cell was tried.", "the_host": {"cells": "3 periodic cells with no surface, chosen from four or five for a low energy and no strong Bragg peak, though so small a cell can be partly ordered or demixed. Learned potentials quenched them from the melt (NEP89, under 1 GPa, at about 2 and 8 K/ps). The learned PET-MAD-S 1.6 annealed each briefly and kept whichever of 490 or more local disturbances, swaps of unlike atoms among them, lowered it, and r²SCAN relaxed it to about zero stress. Such a glass can still settle further, and a deposited film can be more porous, less pure or crystalline.", "atoms_in_a_cell": {"Pd": 80, "Si": 20}, "in_r²SCAN_without_spin": {"density_g_cm3": 10.2, "one_cell's_rough_bulk_modulus_GPa": 170, "states_at_the_Fermi_level_per_eV_and_atom": 0.42, "mean_Bader_charges_e": {"Pd": -0.27, "Si": 1.08}}}, "over_the_hops": {"on_Pd_sites": {"substitution_energy_eV": {"count": 4, "mean": {"r²SCAN": 0.12, "PBEsol": -0.04, "RPBE": 0.08}, "r²SCAN's_range": [-0.27, 0.67], "r²SCAN's_standard_error": 0.22, "methods'_agreement_beyond_0.05_eV": {"on_each_member's_sign": {"agree": 4, "disagree": 0}, "on_each_pair's_order": {"agree": 6, "disagree": 0}}}, "binding_to_the_vacancy_eV": {"count": 4, "mean": {"r²SCAN": -0.08, "PBEsol": -0.11, "RPBE": -0.13}, "r²SCAN's_range": [-0.15, -0.04], "r²SCAN's_standard_error": 0.02, "methods'_agreement_beyond_0.05_eV": {"on_each_member's_sign": {"agree": 3, "disagree": 0, "too_close_to_tell": 1}, "on_each_pair's_order": {"agree": 0, "disagree": 0, "too_close_to_tell": 6}}}, "barrier_eV": {"count": 4, "mean": {"r²SCAN": 0.36, "PBEsol": 0.4, "RPBE": 0.35}, "r²SCAN's_range": [0.08, 0.54], "r²SCAN's_standard_error": 0.11, "methods'_agreement_beyond_0.05_eV": {"on_each_member's_sign": {"agree": 3, "disagree": 0, "too_close_to_tell": 1}, "on_each_pair's_order": {"agree": 5, "disagree": 0, "too_close_to_tell": 1}}}, "activation_over_the_host's_own_atom_eV": {"count": 4, "mean": {"r²SCAN": 0.12, "PBEsol": 0.26, "RPBE": 0.17}, "r²SCAN's_range": [-0.04, 0.3], "r²SCAN's_standard_error": 0.08, "methods'_agreement_beyond_0.05_eV": {"on_each_member's_sign": {"agree": 2, "disagree": 0, "too_close_to_tell": 2}, "on_each_pair's_order": {"agree": 4, "disagree": 1, "too_close_to_tell": 1}}}}}, "hops": [{"hop": 1, "cell": 1, "between_sites_of": "Pd", "doubts": ["Some of these results are doubtful; see the notes after them."], "barrier_eV": {"r²SCAN": 0.08, "PBEsol": 0.05, "RPBE": 0.06}, "end_over_start_eV": {"r²SCAN": -0.39, "PBEsol": -0.48, "RPBE": -0.43}, "substitution_energy_eV": {"r²SCAN": -0.18, "PBEsol": -0.41, "RPBE": -0.16}, "binding_to_the_vacancy_eV": {"r²SCAN": -0.06, "PBEsol": -0.14, "RPBE": -0.1}, "activation_over_the_host's_own_atom_eV": {"r²SCAN": -0.04, "PBEsol": 0.0, "RPBE": -0.01}, "barrier_of_the_host's_own_atom_eV": {"r²SCAN": 0.18, "PBEsol": 0.19, "RPBE": 0.17}, "vacancy's_formation_energy_with_no_guest_eV": {"PBEsol": 1.27, "RPBE": 0.98}, "log10_of_the_hop's_rate_per_s": {"100 °C": {"r²SCAN": 11.8, "PBEsol": 12.3, "RPBE": 12.1, "spread": 0.5}, "400 °C": {"r²SCAN": 12.5, "PBEsol": 12.8, "RPBE": 12.7, "spread": 0.3}}, "in_r²SCAN": {"with_no_vacancy": {"distance_from_the_site_Å": 0.1, "neighbours": {"Pd": {"count": 11, "shortest_Å": 2.64, "mean_Å": 2.84}, "Si": {"count": 1, "shortest_Å": 2.84, "mean_Å": 2.84}}, "charge_e": 1.5, "volume_Å³": 13.5, "moment_μB": 0.0}, "at_the_start": {"neighbours": {"Pd": {"count": 11, "shortest_Å": 2.63, "mean_Å": 2.93}, "Si": {"count": 1, "shortest_Å": 2.59, "mean_Å": 2.59}}, "charge_e": 1.42, "volume_Å³": 14.3, "moment_μB": 0.0, "atoms_near": "Si 2.47 -0.78 0.00; Pd -0.63 -2.45 -0.71; Pd 0.30 2.08 -1.64; Pd 0.59 -1.97 1.71; Pd -0.81 0.28 2.55; Pd -0.68 -0.40 -2.58; Pd -1.48 2.20 0.62; Pd 2.17 0.02 -2.24; Pd 2.68 1.73 -0.12; Pd 2.33 0.19 2.27; Pd 0.92 2.58 1.85; Pd -2.22 -1.93 1.50; Si -2.15 1.99 -1.68"}, "at_the_top": {"neighbours": {"Pd": {"count": 10, "shortest_Å": 2.64, "mean_Å": 2.92}, "Si": {"count": 1, "shortest_Å": 2.63, "mean_Å": 2.63}}, "charge_e": 1.43, "volume_Å³": 14.5, "moment_μB": 0.0, "atoms_near": "Si 2.51 -0.77 0.07; Pd -0.45 -2.52 -0.64; Pd 0.76 -1.83 1.75; Pd -0.39 -0.50 -2.58; Pd 0.47 2.08 -1.60; Pd -1.27 2.27 0.77; Pd -0.67 0.37 2.64; Pd -2.05 -1.82 1.53; Pd 2.38 0.09 -2.15; Si -1.95 2.10 -1.54; Pd 2.48 0.34 2.28; Pd 2.83 1.87 -0.05; Pd -3.06 0.06 -1.86"}, "moving_most_across_the_top": "Si, 4.3 Å from the guest", "at_the_end": {"neighbours": {"Pd": {"count": 11, "shortest_Å": 2.59, "mean_Å": 2.83}, "Si": {"count": 1, "shortest_Å": 2.87, "mean_Å": 2.87}}, "charge_e": 1.56, "volume_Å³": 13.2, "moment_μB": 0.0}, "jump_Å": 2.18, "neighbours_left_behind": 6, "other_atoms_that_moved_over_1_Å": ["Si 1.6", "Si 1.2", "Pd 1.1"], "band": [[0.0, 0.0], [0.1, 0.06], [0.2, 0.08], [0.4, 0.03], [1.1, -0.02], [1.7, -0.18], [1.8, -0.29], [1.9, -0.45], [2.0, -0.54], [2.1, -0.58], [2.2, -0.65]], "moved_with_spin": false, "rise_in_the_cell's_pressure_from_start_to_top_GPa": -0.09, "estimated_change_at_a_relaxed_volume_eV": {"barrier": 0.0}}, "notes_on_the_results": {"doubts": ["The motion across the top is chiefly that of other atoms, so the barrier of the hopping atom's own step may differ.", "At the end, a host atom lies over 1 Å from its place in the hop of the host's own atom."]}}, {"hop": 2, "cell": 1, "between_sites_of": "Pd", "doubts": ["Some of these results are doubtful; see the notes after them."], "barrier_eV": {"r²SCAN": 0.51, "PBEsol": 0.58, "RPBE": 0.52}, "end_over_start_eV": {"r²SCAN": 0.49, "PBEsol": 0.59, "RPBE": 0.48}, "substitution_energy_eV": {"r²SCAN": -0.27, "PBEsol": -0.48, "RPBE": -0.28}, "binding_to_the_vacancy_eV": {"r²SCAN": -0.04, "PBEsol": -0.09, "RPBE": -0.1}, "activation_over_the_host's_own_atom_eV": {"r²SCAN": 0.23, "PBEsol": 0.56, "RPBE": 0.3}, "barrier_of_the_host's_own_atom_eV": {"r²SCAN": 0.32, "PBEsol": 0.11, "RPBE": 0.32}, "vacancy's_formation_energy_with_no_guest_eV": {"r²SCAN": 1.43, "PBEsol": 1.51, "RPBE": 1.29}, "log10_of_the_hop's_rate_per_s": {"100 °C": {"r²SCAN": 6.0, "PBEsol": 5.1, "RPBE": 5.9, "spread": 0.9}, "400 °C": {"r²SCAN": 9.3, "PBEsol": 8.8, "RPBE": 9.3, "spread": 0.5}}, "in_r²SCAN": {"with_no_vacancy": {"distance_from_the_site_Å": 0.1, "neighbours": {"Pd": {"count": 12, "shortest_Å": 2.62, "mean_Å": 2.87}, "Si": {"count": 2, "shortest_Å": 2.83, "mean_Å": 2.9}}, "charge_e": 1.49, "volume_Å³": 13.1, "moment_μB": 0.0}, "at_the_start": {"neighbours": {"Pd": {"count": 11, "shortest_Å": 2.57, "mean_Å": 2.87}, "Si": {"count": 2, "shortest_Å": 2.84, "mean_Å": 2.92}}, "charge_e": 1.5, "volume_Å³": 14.0, "moment_μB": 0.0, "atoms_near": "Pd -0.30 -1.80 1.81; Pd -1.49 2.13 -0.46; Pd 2.55 0.80 0.39; Pd 1.73 -0.27 -2.07; Pd 0.84 0.47 2.60; Si -0.47 1.01 -2.61; Pd 2.21 -1.80 0.31; Pd -0.54 -1.79 -2.30; Si 0.27 -2.97 -0.31; Pd 1.26 2.30 -1.47; Pd -2.56 -0.05 -1.75; Pd -2.24 -2.19 -0.04; Pd 0.92 2.80 1.10"}, "at_the_top": {"neighbours": {"Pd": {"count": 9, "shortest_Å": 2.55, "mean_Å": 2.9}, "Si": {"count": 2, "shortest_Å": 2.65, "mean_Å": 2.77}}, "charge_e": 1.41, "volume_Å³": 14.9, "moment_μB": 0.0, "atoms_near": "Pd 1.40 -1.99 0.77; Pd -0.65 -0.50 2.48; Si -2.09 1.30 -1.01; Pd 0.18 2.06 -1.67; Pd -0.63 -2.42 -1.04; Si 1.07 2.08 1.69; Pd -0.90 -0.21 -2.77; Pd 2.59 0.29 1.44; Pd -2.85 -0.89 -0.96; Pd -1.17 2.55 1.56; Pd -3.00 0.72 1.26"}, "moving_most_across_the_top": "Si, 2.7 Å from the guest", "at_the_end": {"neighbours": {"Pd": {"count": 9, "shortest_Å": 2.53, "mean_Å": 2.85}, "Si": {"count": 2, "shortest_Å": 2.72, "mean_Å": 2.91}}, "charge_e": 1.47, "volume_Å³": 14.5, "moment_μB": 0.0}, "jump_Å": 2.16, "neighbours_left_behind": 8, "other_atoms_that_moved_over_1_Å": [], "band": [[0.0, 0.0], [0.1, 0.03], [0.1, 0.09], [0.6, 0.44], [1.1, 0.62], [1.5, 0.65], [1.8, 0.67], [2.0], [2.1, 0.68], [2.2, 0.67]], "other_bands'_tops_eV": ["0.69 (to no well)"], "moved_with_spin": false, "rise_in_the_cell's_pressure_from_start_to_top_GPa": 0.04, "estimated_change_at_a_relaxed_volume_eV": {"barrier": 0.0}}, "notes_on_the_results": {"doubts": ["The end lies under 0.05 eV below the top, on the band or in the single points, so the guest may fall straight back."]}}, {"hop": 3, "cell": 2, "between_sites_of": "Pd", "barrier_eV": {"r²SCAN": 0.54, "PBEsol": 0.67, "RPBE": 0.55}, "end_over_start_eV": {"r²SCAN": -0.83, "PBEsol": -0.86, "RPBE": -0.73}, "substitution_energy_eV": {"r²SCAN": 0.25, "PBEsol": 0.15, "RPBE": 0.18}, "binding_to_the_vacancy_eV": {"r²SCAN": -0.08, "PBEsol": -0.09, "RPBE": -0.12}, "activation_over_the_host's_own_atom_eV": {"r²SCAN": 0.3, "PBEsol": 0.38, "RPBE": 0.36}, "barrier_of_the_host's_own_atom_eV": {"r²SCAN": 0.32, "PBEsol": 0.37, "RPBE": 0.31}, "vacancy's_formation_energy_with_no_guest_eV": {"r²SCAN": 1.72, "PBEsol": 1.92, "RPBE": 1.55}, "log10_of_the_hop's_rate_per_s": {"100 °C": {"r²SCAN": 5.6, "PBEsol": 3.9, "RPBE": 5.5, "spread": 1.7}, "400 °C": {"r²SCAN": 9.1, "PBEsol": 8.2, "RPBE": 9.1, "spread": 0.9}}, "in_r²SCAN": {"with_no_vacancy": {"distance_from_the_site_Å": 0.2, "neighbours": {"Pd": {"count": 10, "shortest_Å": 2.55, "mean_Å": 2.75}, "Si": {"count": 3, "shortest_Å": 2.74, "mean_Å": 2.83}}, "charge_e": 1.51, "volume_Å³": 12.3, "moment_μB": 0.0}, "at_the_start": {"neighbours": {"Pd": {"count": 9, "shortest_Å": 2.56, "mean_Å": 2.75}, "Si": {"count": 3, "shortest_Å": 2.71, "mean_Å": 2.84}}, "charge_e": 1.5, "volume_Å³": 13.2, "moment_μB": 0.0, "atoms_near": "Pd 0.38 0.59 -2.46; Pd -1.99 -0.47 -1.61; Pd -0.19 -1.21 2.40; Pd 0.55 2.39 1.11; Si 1.69 -1.90 0.93; Pd 1.99 -1.32 -1.28; Pd -1.87 2.08 -0.07; Pd -2.56 -0.75 1.02; Pd 2.45 1.31 -0.72; Si -1.49 1.10 2.20; Si 0.34 2.64 -1.27; Pd 2.21 0.29 1.98; Si -1.66 -2.91 1.21"}, "at_the_top": {"neighbours": {"Pd": {"count": 8, "shortest_Å": 2.48, "mean_Å": 2.82}, "Si": {"count": 2, "shortest_Å": 2.61, "mean_Å": 2.65}}, "charge_e": 1.4, "volume_Å³": 14.5, "moment_μB": 0.0, "atoms_near": "Pd -1.98 0.43 -1.43; Pd 0.60 1.63 -1.96; Si 2.17 -0.66 1.30; Pd 2.42 -0.23 -1.01; Si -1.33 -1.91 1.33; Pd -2.28 0.32 1.44; Pd 0.23 0.00 2.71; Pd 0.04 -0.87 -2.81; Pd -1.30 2.73 0.07; Si -1.01 2.14 2.43; Pd 0.77 -2.73 1.97"}, "moving_most_across_the_top": "the guest", "at_the_end": {"neighbours": {"Pd": {"count": 11, "shortest_Å": 2.63, "mean_Å": 2.94}, "Si": {"count": 2, "shortest_Å": 2.73, "mean_Å": 2.79}}, "charge_e": 1.43, "volume_Å³": 14.4, "moment_μB": 0.0}, "jump_Å": 2.69, "neighbours_left_behind": 7, "other_atoms_that_moved_over_1_Å": [], "band": [[0.0, 0.0], [0.1, 0.1], [0.6, 0.42], [1.1, 0.57], [1.6, 0.46], [2.2, -0.17], [2.6, -0.64], [2.7, -0.7]], "moved_with_spin": false, "rise_in_the_cell's_pressure_from_start_to_top_GPa": 0.1, "estimated_change_at_a_relaxed_volume_eV": {"barrier": 0.0}}}, {"hop": 4, "cell": 3, "between_sites_of": "Pd", "barrier_eV": {"r²SCAN": 0.29, "PBEsol": 0.31, "RPBE": 0.28}, "end_over_start_eV": {"r²SCAN": -0.62, "PBEsol": -0.7, "RPBE": -0.54}, "substitution_energy_eV": {"r²SCAN": 0.67, "PBEsol": 0.56, "RPBE": 0.59}, "binding_to_the_vacancy_eV": {"r²SCAN": -0.15, "PBEsol": -0.13, "RPBE": -0.19}, "activation_over_the_host's_own_atom_eV": {"r²SCAN": -0.01, "PBEsol": 0.09, "RPBE": 0.03}, "barrier_of_the_host's_own_atom_eV": {"r²SCAN": 0.45, "PBEsol": 0.36, "RPBE": 0.44}, "vacancy's_formation_energy_with_no_guest_eV": {"r²SCAN": 1.2, "PBEsol": 1.44, "RPBE": 1.07}, "log10_of_the_hop's_rate_per_s": {"100 °C": {"r²SCAN": 8.9, "PBEsol": 8.7, "RPBE": 9.1, "spread": 0.4}, "400 °C": {"r²SCAN": 10.9, "PBEsol": 10.8, "RPBE": 11.0, "spread": 0.2}}, "in_r²SCAN": {"with_no_vacancy": {"distance_from_the_site_Å": 0.1, "neighbours": {"Pd": {"count": 9, "shortest_Å": 2.68, "mean_Å": 2.78}, "Si": {"count": 3, "shortest_Å": 2.62, "mean_Å": 2.69}}, "charge_e": 1.34, "volume_Å³": 13.0, "moment_μB": 0.0}, "at_the_start": {"neighbours": {"Pd": {"count": 9, "shortest_Å": 2.68, "mean_Å": 2.87}, "Si": {"count": 3, "shortest_Å": 2.64, "mean_Å": 2.69}}, "charge_e": 1.34, "volume_Å³": 14.2, "moment_μB": 0.0, "atoms_near": "Si -2.12 -0.20 1.56; Pd 0.31 2.62 -0.51; Pd 2.37 0.64 -1.08; Si 1.91 -1.35 1.34; Si -0.58 1.20 -2.38; Pd -2.05 -0.96 -1.55; Pd -0.05 -1.08 2.60; Pd 1.99 1.26 1.54; Pd 0.54 -0.89 -2.64; Pd -0.78 2.00 1.94; Pd -2.33 1.74 -0.47; Pd 2.41 -2.20 -0.90"}, "at_the_top": {"neighbours": {"Pd": {"count": 9, "shortest_Å": 2.6, "mean_Å": 3.01}, "Si": {"count": 3, "shortest_Å": 2.62, "mean_Å": 2.64}}, "charge_e": 1.28, "volume_Å³": 15.1, "moment_μB": 0.0, "atoms_near": "Pd -2.04 -0.45 -1.55; Si -1.93 0.62 1.65; Si -0.25 1.84 -1.88; Si 2.19 -0.53 1.41; Pd 0.17 -0.26 2.69; Pd 0.66 -0.27 -2.69; Pd 2.41 1.24 -0.96; Pd 2.52 -1.54 -0.83; Pd -1.94 -1.84 1.61; Pd -2.14 2.31 -0.28; Pd 2.13 1.93 1.68; Pd 0.47 3.35 -0.24; Pd 0.83 -2.79 2.00; Pd -0.66 2.73 2.18"}, "moving_most_across_the_top": "the guest", "at_the_end": {"neighbours": {"Pd": {"count": 10, "shortest_Å": 2.58, "mean_Å": 2.85}, "Si": {"count": 3, "shortest_Å": 2.74, "mean_Å": 2.87}}, "charge_e": 1.48, "volume_Å³": 13.3, "moment_μB": 0.0}, "jump_Å": 2.75, "neighbours_left_behind": 7, "other_atoms_that_moved_over_1_Å": [], "band": [[0.0, 0.0], [0.7, 0.29], [1.3, 0.16], [2.0, -0.24], [2.4, -0.56], [2.7, -0.65], [2.8, -0.66]], "moved_with_spin": false, "rise_in_the_cell's_pressure_from_start_to_top_GPa": -0.25, "estimated_change_at_a_relaxed_volume_eV": {"barrier": 0.0}}}], "run_times": ["r²SCAN relaxations and elastic bands in our DFT code, for a hop into a vacancy, 4 runs (99 atoms): 26 to 36 s each on one H200.", "searches for lower electronic states, and single points in r²SCAN, PBEsol and RPBE, in our DFT code, 4 runs (99 atoms): 2,471 to 2,570 s each on 16 vCPUs (AMD EPYC, Intel Xeon).", "a search for paths on the learned potential PET-MAD-S 1.6, 4 runs (99 atoms): 484 to 520 s each on 4 vCPUs (Intel Xeon).", "r²SCAN relaxations and elastic bands in our DFT code, for a hop into a vacancy, 4 runs (99 atoms): 31 to 44 s each on one H100.", "searches for lower electronic states, and single points in r²SCAN, PBEsol and RPBE, in our DFT code, 9 runs (99 to 100 atoms): 33 to 100 s each on one H100.", "r²SCAN relaxations in our DFT code, of a guest on the host's site, 4 runs (100 atoms): 129 to 179 s each on 8 vCPUs (AMD EPYC 9755).", "r²SCAN relaxation of an element's crystal in our DFT code, 2 runs (1 atoms): 9 s each on 8 vCPUs (AMD EPYC).", "PBEsol relaxation of an element's crystal in our DFT code, 2 runs (1 atoms): 7 to 9 s each on 8 vCPUs (AMD EPYC).", "RPBE relaxation of an element's crystal in our DFT code, 2 runs (1 atoms): 6 to 8 s each on 8 vCPUs (AMD EPYC).", "searches for lower electronic states, and single points in r²SCAN, PBEsol and RPBE, in our DFT code, 2 runs (100 atoms): 31 to 34 s each on one H200."]}